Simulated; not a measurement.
{"formula": "Ni5O8", "space_group": "R-3m", "property": "lattice thermal conductivity", "of": {"temperature_K": 300}, "method": {"name": "the phonons' Boltzmann equation with three-phonon, four-phonon and isotope scattering but none by spins, and wave-like tunnelling between branches, on forces from r²SCAN+U", "program": "The DFT code, phono3py 4.13 and FourPhonon 1.3, with our own scripts for the force constants", "known_error": "In our test of r²SCAN near 300 K on 44 crystals that are bonded in three dimensions, it lay typically 13% above single crystals' measured values and 50% above polycrystals', and one in ten was off by a factor of 2. None of those was a metal or a magnet, or held hydrogen."}, "notes": ["The conductivity is a mean over directions, for the perfect lattice as it is at 0 K, whether or not that survives to this temperature.", "The force constants were fitted to the forces in 86 randomly displaced supercells, with Born charges found by perturbation theory with PBEsol+U, on the crystal as relaxed in that, with a U of 6.2 eV on Ni.", "The forces are those of the ferrimagnetic state that was calculated, at 0 K. Heat that the spins carry is left out, and so is their scattering of phonons. That scattering would lower the lattice's part, above all where the spins are disordered. In our test at 300 K, MnF₂, MnO and MnTe, and NiO and Fe₂O₃ with a U, came out at 0.7 to 1.4 times their measured conductivities, but Cr₂O₃ at 3.4 times.", "The strongest bonds set the cubic forces' share, which says little of a loosely held atom.", "The carriers' medians are weighted by the heat that each mode carries, and that of the free path needn't be the product of the other two. These medians follow whichever modes still carry the heat, so more scattering can raise them.", "The carriers' speed along a direction is only its part that way, and the figures that name no direction are of the mean.", "Branches are counted from the lowest at each wavevector.", "The phonons' mesh has 729 wavevectors, and a listed mode's share of the heat is that of all its equivalent wavevectors together. The modes nearest Γ also stand for the longer waves that the mesh misses, so their shares, and those of the lowest frequencies, depend on the mesh.", "Tunnelling between branches is in the conductivity, and is left out of the shares of the heat and of the medians.", "The grains' walls are taken to scatter every phonon. The values by axis within one grain include tunnelling.", "An element's sites are numbered in the order in which the structure lists them.", "The heat capacity and the diffusivity too are the vibrations' alone.", "Wavevectors q are in the reciprocal axes of the conventional cell.", "The remaining notes are on the crystal's structure and ground state.", "In our tests on oxides of divalent Mn or Ni, the gap in r²SCAN with a U was mostly too narrow, by up to 1.8 eV.", "r²SCAN+U can choose the wrong magnetic order, or give one to a crystal that really has none."], "values": {"conductivity_W_per_m_K": 30, "conductivity_by_axis_W_per_m_K": {"a": 39, "b": 39, "c": 13}, "isotopically_pure_conductivity_W_per_m_K": 31, "conductivity_in_100_nm_grains_W_per_m_K": 16, "conductivity_by_axis_within_one_100_nm_grain_W_per_m_K": {"a": 21, "b": 21, "c": 5.5}, "frequency_below_which_heat_is_carried_in_100_nm_grains_cm-1": {"50%": 136, "90%": 350}, "percent_of_heat_by_the_lowest_three_branches_in_100_nm_grains": 63, "lattice_thermal_diffusivity_mm2_per_s": 11, "isochoric_heat_capacity_MJ_per_m3_K": 2.8, "heat_carriers": {"median_free_path_nm": 79, "median_speed_km_per_s": 4.1, "median_lifetime_ps": 18, "percent_of_heat_capacity_that_carries_half_the_heat": 1.4}, "heat_carriers_along_the_best_direction": {"median_speed_km_per_s": 3.4, "median_lifetime_ps": 16, "percent_of_heat_capacity_that_carries_half_the_heat": 0.95}, "heat_carriers_along_the_worst_direction": {"median_speed_km_per_s": 2.6, "median_lifetime_ps": 39, "percent_of_heat_capacity_that_carries_half_the_heat": 0.28}, "frequency_below_which_heat_is_carried_cm-1": {"50%": 98, "90%": 250}, "percent_of_heat_by_frequency_cm-1": {"0 to 50": 18, "50 to 100": 33, "100 to 150": 24, "150 to 200": 9, "200 to 250": 7, "250 to 300": 2, "300 to 350": 2, "350 to 400": 2, "over 400": 4}, "percent_of_heat_by_branch": {"1": 18, "2": 32, "3": 29, "4": 3, "5": 2, "6": 1, "7 to 39": 16}, "modes_that_carry_the_most_heat": [{"branch": 3, "at": "q = (1/9, 0, 0)", "equivalent_wavevectors": 6, "frequency_cm-1": 59, "speed_km_per_s": 7.7, "lifetime_ps": 72, "percent_of_heat": 6.3}, {"branch": 2, "at": "q = (1/9, 0, 0)", "equivalent_wavevectors": 6, "frequency_cm-1": 35, "speed_km_per_s": 4.6, "lifetime_ps": 140, "percent_of_heat": 4.6}, {"branch": 3, "at": "q = (1/9, 0, 1/3)", "equivalent_wavevectors": 6, "frequency_cm-1": 67, "speed_km_per_s": 6.8, "lifetime_ps": 57, "percent_of_heat": 3.6}, {"branch": 2, "at": "q = (0, 1/9, 1/3)", "equivalent_wavevectors": 6, "frequency_cm-1": 42, "speed_km_per_s": 4.2, "lifetime_ps": 130, "percent_of_heat": 3.0}, {"branch": 3, "at": "q = (1/9, 1/9, 1/3)", "equivalent_wavevectors": 12, "frequency_cm-1": 106, "speed_km_per_s": 7.0, "lifetime_ps": 20, "percent_of_heat": 2.0}, {"branch": 1, "at": "q = (0, 1/9, 1/3)", "equivalent_wavevectors": 6, "frequency_cm-1": 41, "speed_km_per_s": 3.7, "lifetime_ps": 100, "percent_of_heat": 2.0}, {"branch": 3, "at": "q = (0, 1/9, 1/3)", "equivalent_wavevectors": 6, "frequency_cm-1": 68, "speed_km_per_s": 7.0, "lifetime_ps": 28, "percent_of_heat": 1.8}, {"branch": 1, "at": "q = (1/9, 0, 0)", "equivalent_wavevectors": 6, "frequency_cm-1": 24, "speed_km_per_s": 3.2, "lifetime_ps": 110, "percent_of_heat": 1.7}], "heat_capacity_weighted_anharmonic_linewidth_percent_of_frequency": 0.66, "cubic_forces_at_classical_thermal_displacements_percent_of_harmonic": 13, "four_phonon_percent_of_heat_carrying_phonons_scattering": 3, "tunnelling_percent_of_conductivity": 1}, "structure": {"cell": {"a": 5.65, "c": 14.461}, "sites": [["Ni", "3a", 0, 0, 0], ["Ni", "3b", 0, 0, 0.5], ["Ni", "9d", 0.5, 0, 0.5], ["O", "6c", 0, 0, 0.2322], ["O", "18h", 0.1537, 0.8463, 0.0973]], "relaxed_in": "r²SCAN+U (U = 2.4 eV on Ni)", "starting_structure": "a calculated one, made by putting other elements into a structure from the Materials Project or the Crystallography Open Database and relaxing it with the learned potential PET-OMat"}, "ground_state": {"method": "r²SCAN+U", "program": "dft", "energy_above_hull_meV_per_atom": 59, "magnetic_order": "ferrimagnetic"}, "notes_on_the_results": {"notes": ["The conductivity would be 3% higher without four-phonon scattering, and 1% lower in the relaxation-time approximation.", "Our own correction for the longest sound waves, which phono3py's mesh samples poorly, gives 12% of the conductivity.", "By the fitted force constants, the lowest optical mode at Γ is 181 cm⁻¹, moving the atoms mostly along c, with 94% of its kinetic energy on Ni (81% on Ni2 and 13% on Ni3); and the lowest mode of the waves that double the cell, at q = (0, 0, 3/2), is 67 cm⁻¹, moving the atoms mostly perpendicular to c, with 66% of its kinetic energy on Ni (52% on Ni3 and 14% on Ni2) and 34% on O (23% on O2 and 11% on O1). A mode can be low because its atoms are heavy, so these shares needn't show which atom is held most loosely.", "A separate calculation of its harmonic spectrum, by frozen waves, found no imaginary mode at its own wavevectors.", "The remaining notes are on the crystal's structure and ground state.", "Its opposed Ni moments are equal, as in an antiferromagnet, and it counts as ferrimagnetic only because no symmetry relates their sites."]}, "run_times": {"this_property": ["Drawing of randomly displaced supercells: 2 s on 4 vCPUs (Intel Xeon).", "r²SCAN+U single point, 21 runs (spin-polarised): from 28 s (39 atoms, 12 k-points) to 2.9 min (52 atoms, 12 k-points) on 4 vCPUs, summing to 26 min.", "r²SCAN+U single point, 67 runs (spin-polarised): from 12 s (39 atoms, 12 k-points) to 69 s (65 atoms, 9 k-points) on 16 vCPUs, summing to 42 min.", "r²SCAN+U single point, 4 runs (65 atoms, 12 k-points, spin-polarised): 4 to 6 s each on one H100 GPU, summing to 18 s.", "PBEsol+U single point, 2 runs (13 atoms, spin-polarised): 4 s (4×4×4 k-mesh) and 10 s (7×7×7 k-mesh) on 4 vCPUs (Intel Xeon 6975P-C).", "PBEsol+U relaxation (13 atoms, 5×5×5 k-mesh, spin-polarised, 5 steps): 16 s on 4 vCPUs (Intel Xeon Platinum 8488C).", "PBEsol+U single point with band energies, 2 runs (13 atoms, 7×7×7 k-mesh, spin-polarised): 13 s (bands at 24 k-points) and 16 s (bands at 63 k-points) on 4 vCPUs (Intel Xeon 6975P-C).", "PBEsol+U DFPT permittivity and Born charges with their ground state (13 atoms, 6×6×6 k-mesh, 6×6×6 k-mesh for the field's response in a reduced basis, spin-polarised): 1.7 min on 16 vCPUs (AMD EPYC).", "phono3py and FourPhonon, phonon Boltzmann transport with three-phonon scattering and randomly sampled four-phonon processes, after a fit of force constants to given forces (13 atoms, 729 three-phonon q-points): 4.0 min on 16 vCPUs (AMD EPYC).", "Together these used 15 vCPU-hours and 18 s of an H100."]}}